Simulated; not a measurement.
{"formula": "La2PBr2", "space_group": "P-3m1", "property": "one free layer's structure and bands, and the energy to peel it off the crystal", "method": {"name": "r²SCAN+rVV10", "program": "dft", "known_error": "In our tests its exfoliation energies lay within the wide scatter of measurements for three crystals and 35% under the one measurement for a fourth, and of gapless layers only graphene has been compared, whose work function it put 0.3 eV too low."}, "notes": ["The layer's values leave out spin–orbit coupling.", "The shortest contact between the crystal's layers is Br–Br.", "The layer was relaxed with about 14 Å of vacuum between its images, keeping its symmetry, and wasn't tested for distortions or unstable vibrations. Its cell is converged to about 0.3% by its stress, with any steps made between relaxations in fixed cells.", "The space group and the ground state are the bulk crystal's, as are the sizes of the errors in the later notes, though their warnings about the method hold for the layer too."], "structure": {"free_layer": {"layer_group_in_its_standard_setting": "p-3m1", "cell": {"a": 4.251, "b": 4.251, "gamma": 120.0}, "columns": ["element", "x", "y", "height_Å"], "atoms": [["La", 0.3333, 0.6667, -1.64], ["La", 0.6667, 0.3333, 1.64], ["P", 0.0, 0.0, 0.0], ["Br", 0.6667, 0.3333, -3.512], ["Br", 0.3333, 0.6667, 3.512]], "relaxed_in": "r²SCAN+rVV10"}, "bulk_crystal": {"cell": {"a": 4.251, "c": 10.044}, "sites": [["La", "2d", "1/3", "2/3", 0.1632], ["P", "1a", 0, 0, 0], ["Br", "2d", "1/3", "2/3", 0.6512]], "relaxed_in": "r²SCAN+rVV10", "starting_structure": "a calculated one from the Materials Project"}}, "values": {"exfoliation_energy_meV_per_Å2": 12.9, "exfoliation_energy_meV_per_atom": 41, "layer_band_gap_eV": 0.0, "layer_states_at_fermi_level_per_eV_per_atom": 0.33, "layer_work_function_eV": 4.26, "layer_magnetic_order": "none", "layer_thickness_between_outermost_nuclei_Å": 7.02, "layer_strain_when_freed_percent": 0.0, "layer_spacing_in_the_crystal_Å": 10.04, "shortest_contact_between_layers_Å": 3.9}, "ground_state": {"method": "r²SCAN+rVV10", "program": "dft", "energy_above_hull_meV_per_atom": 0, "magnetic_order": "none"}, "run_times": {"this_property": ["r²SCAN+rVV10 single point, 7 runs (5 atoms): from 9 s (169 k-points, cell with vacuum) to 28 s (1,183 k-points) on 4 vCPUs (AMD EPYC), summing to 96 s.", "r²SCAN+rVV10 single point (5 atoms, 1,183 k-points): 15 s on 16 vCPUs (AMD EPYC).", "r²SCAN+rVV10 relaxation in a fixed cell, 2 runs (5 atoms, 169 k-points, cell with vacuum): 7 s (4 steps) and 8 s (5 steps) on 16 vCPUs (AMD EPYC).", "r²SCAN+rVV10 single point with band energies (5 atoms, 169 k-points, bands at 102 k-points, cell with vacuum): 10 s on 16 vCPUs (AMD EPYC).", "Together these used 17 vCPU-minutes."]}}